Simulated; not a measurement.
{"formula": "Cu3Au", "space_group": "Pm-3m", "property": "relaxed structure and ground state", "method": {"name": "r²SCAN+D3", "program": "dft", "in_general": "The crystal is relaxed with density functional theory in a plane-wave PAW code, using r²SCAN+D3, with spin. That is r²SCAN, a meta-GGA functional, with the D3(BJ) correction for dispersion forces. DFT starts from a learned potential's guess (PET-MAD or PET-OMat) where that lies near the starting structure, and from the starting structure too where the guess goes far. A few collinear magnetic orders are tried wherever a moment survives, and the relaxation keeps the starting symmetry unless such an order lowers it. All this is at 0 K, for perfectly ordered crystals, without zero-point energy, spin–orbit coupling or a Hubbard U. D3 adds an attraction between pairs of atoms, whose strength goes by their elements and their numbers of neighbours. It is used with Becke–Johnson damping and without its three-body term. D4 has one, but its pair terms differ too, since they depend on charges and have other fitted numbers. In the binding between layers, chains or molecules, that difference outweighed the triples in about half of 38 crystals that we compared. For some elements the pairs' strength can change abruptly with the number of neighbours, which put steps of up to 75 meV per atom in the energies of their measured crystals as we scaled the cells. Such steps turned up with Cr, Mn, Fe, Co, Ni, Ge, Mo, Tc, Ru, Pd, In, Sn, W, Re, Tl and Pb, though seldom with some of them.", "caveats": ["It also exists as a random alloy. This is the ordered form, which has the same cubic axes."]}, "structure": {"cell": {"a": 3.707}, "sites": [["Cu", "3c", 0, 0.5, 0.5], ["Au", "1a", 0, 0, 0]], "relaxed_in": "r²SCAN+D3", "starting_structure": "a measured one from the Crystallography Open Database", "before_relaxation": {"space_group": "Pm-3m", "cell": {"a": 3.74}, "sites": [["Cu", "3c", 0, 0.5, 0.5], ["Au", "1a", 0, 0, 0]]}}, "values": {"volume_Å3_per_atom": 12.74, "density_g_per_cm3": 12.63, "formation_energy_eV_per_atom": -0.037, "band_gap_eV": 0.0, "magnetic_order": "none"}, "measured": ["Measured at an unlisted temperature: a = 3.740 Å (Crystal Structures, page 89, 1973; COD 9013496). The relaxed volume is 2.6% smaller."], "notes_on_the_results": {"notes": ["Relaxed Cu₃Au: space group Pm-3m, 4 atoms in the primitive cell, 12.74 Å³ per atom, 12.63 g/cm³", "Neighbours: Cu has 8 Cu at 2.62 Å and 4 Au at 2.62 Å [cuboctahedron]. Au has 12 Cu at 2.62 Å [cuboctahedron]. The shortest Au–Au distance is 3.71 Å.", "Formation energy: −0.037 eV per atom, from fcc Cu (space group Fm-3m) and fcc Au (space group Fm-3m).", "Magnetism: no moments. No lower state came from starting with parallel spins.", "Band gap (r²SCAN+D3): none, so it is a metal. The density of states at the Fermi level, averaged over about 0.1 eV, is 0.26 per eV per atom."]}, "run_times": {"this_calculation": ["r²SCAN+D3 single point, 4 runs (4 atoms): from 4 s (686 k-points, light settings) to 7 s (256 k-points, spin-polarised) on 4 vCPUs (AMD EPYC), summing to 20 s.", "r²SCAN+D3 relaxation, 2 runs (4 atoms): 7 s (686 k-points, 5 steps) and 10 s (4,394 k-points, 4 steps) on 4 vCPUs (AMD EPYC).", "r²SCAN+D3 single point with band energies (4 atoms, 864 k-points, bands at 146 k-points): 6 s on 4 vCPUs (AMD EPYC).", "s-dftd3, D3 dispersion energies at several volumes (4 atoms): 2 s on 4 vCPUs (AMD EPYC).", "Together these used 3.0 vCPU-minutes."]}}